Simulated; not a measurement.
{"formula": "Na4SnO4", "space_group": "P-1", "property": "quasiparticle band gap", "method": {"name": "G₀W₀ from r²SCAN, without phonons or spin–orbit coupling, but for the values that name the coupling", "program": "dft", "known_error": "In our tests on 25 oxides such as SnO₂, CaO and LaAlO₃, G₀W₀ from r²SCAN missed 12 measured band gaps by 0.4 eV on average, either way, and lay 0.3 above 13 edges of absorption."}, "notes": ["For the gap with spin–orbit coupling, each band edge is moved as the coupling moves it in r²SCAN.", "Excitons absorb light below this gap: by some tens of meV in a covalent semiconductor, by up to several tenths of an eV in an oxide, and by 1 to 4 eV where molecular ions or separate groups, such as NO₂⁻ or VO₄³⁻, hold them.", "The DFT code gives the quasiparticle levels, and our own scripts extrapolate them in plane waves and k-points and interpolate them onto a denser mesh of k-points.", "Coordinates of k are in the reciprocal axes of the conventional cell."], "caution": "Some of these results are doubtful; see the notes after them.", "values": {"band_gap_eV": 4.9, "gap_type": "direct, or nearly so", "valence_top_at": "Γ", "conduction_bottom_at": "Γ", "least_direct_gap_eV": 4.9, "numerical_error_eV": 0.09, "quasiparticle_weight_at_valence_top": 0.75, "quasiparticle_weight_at_conduction_bottom": 0.84, "gap_between_the_same_states_in_r²SCAN_eV": 2.75, "gap_between_the_same_states_with_bare_exchange_eV": 11.4, "band_gap_with_spin_orbit_eV": 4.9, "least_direct_gap_with_spin_orbit_eV": 4.9}, "structure": {"cell": {"a": 5.859, "b": 5.871, "c": 8.818, "alpha": 82.22, "beta": 71.16, "gamma": 68.53}, "sites": [["Na", "2i", 0.0195, 0.2644, 0.4359], ["Na", "2i", 0.112, 0.7205, 0.1956], ["Na", "2i", 0.255, 0.2433, 0.0076], ["Na", "2i", 0.4379, 0.2485, 0.596], ["Sn", "2i", 0.3405, 0.7212, 0.7648], ["O", "2i", 0.1244, 0.517, 0.8045], ["O", "2i", 0.2012, 0.986, 0.6201], ["O", "2i", 0.3221, 0.4797, 0.372], ["O", "2i", 0.3506, 0.8401, 0.9573]], "relaxed_in": "r²SCAN", "starting_structure": "a measured one from the Crystallography Open Database"}, "ground_state": {"method": "r²SCAN", "program": "dft", "energy_above_hull_meV_per_atom": 26, "band_gap_eV": 2.75, "band_gap_with_spin_orbit_eV": 2.75, "magnetic_order": "none"}, "notes_on_the_results": {"notes": ["Other k-points, in another valley or along a flat band, lie so near an edge in energy that whether the gap is direct is too close to tell. Taken at face value, the valence band is 0.02 eV lower at a point near k = (0.24, 0.14, 0.6) than at Γ.", "On 24 k-points, with the screening and the empty bands cut off at 100 eV, G₀W₀'s gap is an unconverged 4.37 eV. Extrapolating the mesh, from 12 and 24 points, changes that by −0.01 eV. Extrapolating the basis, by runs with harder PAW files and cutoffs of up to 260 eV on a coarser mesh, and by a remainder that is fitted to higher cutoffs in small cells, changes it by +0.54 eV. The numerical error is about ±0.09 eV, mostly from the basis.", "Spin–orbit coupling changes r²SCAN's gap by under 0.02 eV."]}, "run_times": {"this_property": ["G₀W₀@r²SCAN quasiparticle energies with their ground state, 3 runs (18 atoms): from 16 s (12 k-points, 680 bands, 100 eV screening cutoff) to 32 s (24 k-points, 680 bands, 100 eV screening cutoff) on 16 vCPUs (AMD EPYC), summing to 74 s.", "G₀W₀@r²SCAN quasiparticle energies with their ground state, 2 runs (18 atoms, 4 k-points): 13 s (680 bands, 100 eV screening cutoff) and 56 s (735 bands, 105 eV screening cutoff) on 4 vCPUs.", "G₀W₀@r²SCAN quasiparticle energies with their ground state (18 atoms, 4 k-points, 2,625 bands, 260 eV screening cutoff): 53 s on 60 vCPUs (Intel Xeon).", "r²SCAN single point with band energies (18 atoms, 32 k-points, bands at 15 k-points): 5 s on 16 vCPUs (AMD EPYC).", "r²SCAN+SOC single point with band energies (18 atoms, 32 k-points, with a search for the band edges over many further k-points): 10 s on 16 vCPUs (AMD EPYC).", "Together these used 81 vCPU-minutes."]}}